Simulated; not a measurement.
{"formula": "C18H30Ni2O24Zn", "space_group": "C2", "property": "refractive index and optical absorption", "method": {"name": "r²SCAN+U+rVV10 by independent particles, moved to HSE06's gap, without excitons, local fields, phonons or spin–orbit coupling", "program": "dft", "known_error": "We have no test on magnets, and in our tests on 54 other crystals with direct gaps over 1.2 eV, it missed the refractive index measured below the gap by 3% on average."}, "notes": ["In a magnet one shift for all transitions is crude, and those within an ion's own shell, which colour many such crystals, are missing. Local fields would lower the index and the absorption most for light polarised perpendicular to its chains.", "The onsets share the error of HSE06's gap. In our tests on 44 magnetic insulators of 3d metals, HSE06 missed the measured gap, mostly an edge of absorption, by 0.7 eV on average, and was usually too wide.", "Coordinates of k are in the reciprocal axes of the conventional cell.", "The remaining notes are on the crystal's structure and ground state.", "In our tests on oxides of divalent Mn or Ni, the gap in r²SCAN with a U was mostly too narrow, by up to 1.8 eV.", "r²SCAN+U+rVV10 can choose the wrong magnetic order, or give one to a crystal that really has none."], "caution": "Some of these results are doubtful; see the notes after them.", "values": {"refractive_index_at_long_wavelengths": 1.69, "electronic_permittivity": 2.85, "refractive_index_at_589_nm": 1.72, "refractive_index_at_589_nm_by_polarisation": {"at 13° from c": 1.52, "at 34° from a": 1.8, "along b": 1.83}, "birefringence_at_long_wavelengths": 0.273, "birefringence_at_589_nm": 0.305, "abbe_number": 28, "onset_of_direct_absorption_at_1_per_μm_eV": 4.81, "onset_above_band_gap_eV": 0.31, "onset_of_direct_absorption_at_10_per_μm_eV": 4.87, "direct_absorption_at_589_nm_per_μm": 0, "efficiency_of_an_ideal_solar_cell_0.5_μm_thick_by_direct_absorption_percent": 0.0}, "structure": {"cell": {"a": 16.871, "b": 12.98, "c": 6.383, "beta": 111}, "sites": [["Zn", "2a", 0, 0.0029, 0], ["Ni", "4c", 0.2418, 0.2128, 0.7662], ["H", "2a", 0, 0.605, 0], ["H", "2b", 0, 0.3379, 0.5], ["H", "4c", 0.0623, 0.9304, 0.6845], ["H", "4c", 0.0775, 0.8754, 0.339], ["H", "4c", 0.0923, 0.0447, 0.7013], ["H", "4c", 0.1183, 0.8678, 0.1484], ["H", "4c", 0.1323, 0.319, 0.2002], ["H", "4c", 0.1332, 0.6226, 0.6983], ["H", "4c", 0.1271, 0.1274, 0.4101], ["H", "4c", 0.1463, 0.7956, 0.863], ["H", "4c", 0.1698, 0.155, 0.0617], ["H", "4c", 0.1981, 0.05, 0.5644], ["H", "4c", 0.2134, 0.8772, 0.0313], ["H", "4c", 0.1845, 0.7641, 0.5301], ["H", "4c", 0.2446, 0.0784, 0.0785], ["H", "4c", 0.2475, 0.3505, 0.4502], ["C", "2a", 0, 0.1953, 0], ["C", "2a", 0, 0.3083, 0], ["C", "2a", 0, 0.5216, 0], ["C", "2b", 0, 0.4211, 0.5], ["C", "2b", 0, 0.635, 0.5], ["C", "2b", 0, 0.7496, 0.5], ["C", "4c", 0.0747, 0.3615, 0.1133], ["C", "4c", 0.0747, 0.4739, 0.6132], ["C", "4c", 0.075, 0.581, 0.6112], ["C", "4c", 0.0752, 0.4684, 0.1119], ["C", "4c", 0.1523, 0.4122, 0.7355], ["C", "4c", 0.1568, 0.5249, 0.2264], ["O", "4c", 0.063, 0.9948, 0.7639], ["O", "4c", 0.067, 0.1452, 0.1089], ["O", "4c", 0.0705, 0.7975, 0.5681], ["O", "4c", 0.0871, 0.913, 0.218], ["O", "4c", 0.1468, 0.3162, 0.703], ["O", "4c", 0.1573, 0.6194, 0.1804], ["O", "4c", 0.1567, 0.1058, 0.565], ["O", "4c", 0.1745, 0.8156, 0.0192], ["O", "4c", 0.2177, 0.458, 0.866], ["O", "4c", 0.2197, 0.476, 0.3591], ["O", "4c", 0.2244, 0.1499, 0.0429], ["O", "4c", 0.2372, 0.7781, 0.5072]], "relaxed_in": "r²SCAN+U+rVV10 (U = 2.4 eV on Ni)", "starting_structure": "a measured one from the Crystallography Open Database"}, "ground_state": {"method": "r²SCAN+U+rVV10", "program": "dft", "energy_above_hull_meV_per_atom": 85, "magnetic_order": "ferromagnetic", "kind_of_order_is_decided_in_this_method": false}, "notes_on_the_results": {"notes": ["Every transition is moved up by 1.13 eV, which makes the least direct gap 4.52 eV, as in HSE06. The band gap in HSE06 is 4.50 eV, and without phonons nothing is absorbed between the two.", "The transition across r²SCAN+U+rVV10's least direct gap, at a point near k = (0.13, 0, 0.2), is weak: its Kane energy 2|p|²/m is 0.02 eV, as a mean over polarisations. The first transition at that point whose mean Kane energy is 1 eV or more lies 0.37 eV higher.", "Some polarisation reaches 1 per μm at 4.53 eV, but from 4.61 to 4.79 eV none does, and only at 4.90 eV do they all. The first polarisation lies along b and the last at 32° from c, 90° apart. In between, the strongest absorption falls back to 0.25 per μm, at 4.72 eV.", "Up to 12 eV, the mean ε₂, smoothed by 0.1 eV, has a peak of 4.1 at 5.4 eV.", "A weaker band lies below the main absorption, and the onset at 1 per μm may be either's.", "The remaining notes are on the crystal's structure and ground state.", "The magnetic order is undecided, since the lowest states are too close to rank with confidence."]}, "run_times": {"this_property": ["HSE06 single point with band energies (75 atoms, 12 k-points, bands at 5 k-points, spin-polarised): 2.5 min on 32 vCPUs (Intel Xeon).", "r²SCAN+U+rVV10 single point with independent-particle optics (75 atoms, 72 k-points, 36-point k-mesh for the optics, 327 bands, k·p interpolation between the k-points, spin-polarised): 6.4 min on 16 vCPUs (Intel Xeon).", "r²SCAN+U+rVV10 single point with independent-particle optics (75 atoms, 72 k-points, 1 k-point for the optics, 111 empty bands, spin-polarised): 11 min on 16 vCPUs (Intel Xeon).", "Together these used 6.1 vCPU-hours."]}}